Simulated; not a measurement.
{"formula": "Mg8Ag2Au", "space_group": "C2/m", "property": "Bader charges", "method": {"name": "r²SCAN, with Bader's analysis of the density", "program": "our DFT code", "known_error": "In our tests on over 100 crystals, our DFT code's and VASP's mean charges of an element differed by 0.01 e in the median, and by about 0.3 e at most, in perchlorates, where our DFT code's match a calculation with all the electrons."}, "notes": ["Sites are numbered by element in the order of the structure's list, and are given only where an element's atoms differ by 0.05 e or more.", "A Bader charge is not an oxidation state: in a salt it's usually smaller, and in an alloy it also counts how the atoms share the space.", "Our own script averages the atoms' charges, and gives any maximum of the density on a bond between two like atoms of a non-metal or metalloid to those atoms.", "Electrons between the atoms, as in an electride, count as an atom's unless the density has a maximum there.", "The values leave out spin–orbit coupling."], "structure": {"cell": {"a": 15.354, "b": 4.683, "c": 6.669, "beta": 113.41}, "sites": [["Mg", "4i", 0.1097, 0, 0.4343], ["Mg", "4i", 0.1637, 0, 0.9266], ["Mg", "4i", 0.3165, 0, 0.7522], ["Mg", "4i", 0.4807, 0, 0.2323], ["Ag", "4i", 0.3185, 0, 0.329], ["Au", "2a", 0, 0, 0]], "relaxed_in": "r²SCAN", "starting_structure": "a calculated one from the Alexandria database"}, "values": {"mean_charges_e": {"Mg": 1.4, "Ag": -3.62, "Au": -3.99}, "charges_of_unlike_sites_e": {"Mg1": 1.41, "Mg2": 1.43, "Mg3": 1.36, "Mg4": 1.41}, "mean_basin_volumes_Å3": {"Mg": 8.2, "Ag": 50.6, "Au": 53.3}}, "ground_state": {"method": "r²SCAN", "program": "our DFT code", "energy_above_hull_meV_per_atom": 36, "magnetic_order": "none"}, "run_times": {"this_property": ["Our DFT code, r²SCAN single point with Bader charges (11 atoms, 432 k-points): 17 s on 16 vCPUs (AMD EPYC)."]}}